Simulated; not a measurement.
{"formula": "CuAlGeS4", "space_group": "I-4", "property": "electric field gradients and quadrupole couplings", "method": {"name": "r²SCAN", "program": "dft", "known_error": "In our tests on 74 crystals, 83 quadrupole couplings of various elements lay typically 10% from the measured ones, and within 25% four times in five, though small ones can be far off."}, "notes": ["The gradients are for atoms at rest. Vzz is the tensor's principal value of largest size. A coupling is the size of eQVzz/h, for the isotope's tabulated quadrupole moment Q (Stone, IAEA, INDC(NDS)-0833, 2021).", "The remaining notes are on the crystal's structure and ground state.", "r²SCAN puts Cu's and Ag's filled d levels too high, so such a compound's gap is typically 0.6 to 1.1 eV too narrow, and can close."], "structure": {"cell": {"a": 5.255, "c": 10.185}, "sites": [["Cu", "2a", 0, 0, 0], ["Al", "2c", 0, 0.5, 0.25], ["Ge", "2b", 0, 0, 0.5], ["S", "8g", 0.2391, 0.2496, 0.6287]], "relaxed_in": "r²SCAN", "starting_structure": "a guess, made by putting other elements into another crystal's structure, and relaxing or resizing it with learned potentials"}, "values": {"sites": {"Cu": {"Vzz_1e21_V_per_m2": 2.11, "asymmetry": 0.0, "Vzz_axis": "along c", "isotope": "63Cu", "quadrupole_coupling_size_MHz": 11.2, "highest_NQR_line_MHz": 5.61}, "Al": {"Vzz_1e21_V_per_m2": -0.082, "asymmetry": 0.0, "isotope": "27Al", "quadrupole_coupling_size_MHz": 0.292, "highest_NQR_line_MHz": 0.088}, "Ge": {"Vzz_1e21_V_per_m2": -0.42, "asymmetry": 0.0, "isotope": "73Ge", "quadrupole_coupling_size_MHz": 1.97, "highest_NQR_line_MHz": 0.329}, "S": {"Vzz_1e21_V_per_m2": 13.3, "asymmetry": 0.7, "isotope": "33S", "quadrupole_coupling_size_MHz": 22.4, "highest_NQR_line_MHz": 12.1}}}, "ground_state": {"method": "r²SCAN", "program": "dft", "energy_above_hull_meV_per_atom": 3, "magnetic_order": "none"}, "notes_on_the_results": {"notes": ["By Löwdin's projections, Cu's d orbitals hold 9.80 electrons, and dxy + dx²−y² − (dxz + dyz)/2 − dz² is +0.02, with z along the axis of Vzz. These counts move charge from anions to cations, so they compare only between sites with like neighbours, and to about 0.03 electron. A positive imbalance makes Vzz more positive, but uneven p orbitals, which aren't counted, often outweigh it."]}, "run_times": {"this_property": ["r²SCAN single point with electric field gradients (7 atoms, 245 k-points): 11 s on 4 vCPUs (AMD EPYC).", "r²SCAN single point (7 atoms, 245 k-points): 14 s on 4 vCPUs (AMD EPYC).", "Together these used 1.7 vCPU-minutes."]}}